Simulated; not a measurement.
{"formula": "Y2Te", "space_group": "C2/m", "property": "electric field gradients and quadrupole couplings", "method": {"name": "r²SCAN+rVV10", "program": "dft", "known_error": "These runs use the DFT code's usual PAW data, as the ground state did."}, "notes": ["The gradients are for atoms at rest. Vzz is the tensor's principal value of largest size. A site's number counts its element's sites in the structure's order.", "Spin–orbit coupling is left out, which can move the gradients at and beside Te. In our tests it moved some heavy elements' by next to nothing, and Bi's in Bi₂Se₃ by over half.", "The gradients are those of the magnetic state, whose order, uneven filling of the orbitals or slight distortion can give a site a gradient or an asymmetry that the structure's symmetry forbids. Where it makes a site's atoms differ, the largest is given.", "The remaining notes are on the crystal's structure and ground state.", "r²SCAN+rVV10 can give a metal moments that are too large, or that the real one lacks, and can choose the wrong order."], "caution": "Some of these results are doubtful; see the notes after them.", "values": {"sites": {"Y1": {"Vzz_1e21_V_per_m2": -0.78, "asymmetry": 0.29}, "Y2": {"Vzz_1e21_V_per_m2": 6.13, "asymmetry": 0.36}, "Te": {"Vzz_1e21_V_per_m2": 9.55, "asymmetry": 0.23, "Vzz_axis": "towards a neighbouring Y"}}}, "structure": {"cell": {"a": 14.874, "b": 3.969, "c": 6.361, "beta": 111.37}, "sites": [["Y", "4i", 0.0048, 0, 0.2579], ["Y", "4i", 0.3107, 0, 0.3341], ["Te", "4i", 0.3593, 0, 0.8843]], "relaxed_in": "r²SCAN+rVV10", "starting_structure": "a calculated one from the Alexandria database"}, "ground_state": {"method": "r²SCAN+rVV10", "program": "dft", "energy_above_hull_meV_per_atom": 41, "magnetic_order": "antiferromagnetic"}, "notes_on_the_results": {"notes": ["By Löwdin's projections in the DFT code, Te's p orbital along the axis of Vzz holds 1.47 electrons, and the two across it 1.53 each on average. These counts move charge from anions to cations, so they compare only between sites with like neighbours, and to about 0.03 electron. In our tests an imbalance of under 0.2 electron followed the gradient poorly.", "At Y1 and Y2, a coarser mesh of k-points may change the gradient by up to a quarter, or by 0.04 × 10²¹ V/m² where it is small.", "The remaining notes are on the crystal's structure and ground state.", "Another structure of this formula, one built by analogy with a form of Dy₂Te, in space group Pnma, lies 40 meV per atom below the crystal."]}, "run_times": {"this_property": ["r²SCAN+rVV10 single point with electric field gradients (12 atoms, 576 k-points, spin-polarised): 2.7 min on 16 vCPUs (Intel Xeon).", "r²SCAN+rVV10 single point with electric field gradients on a coarser k-mesh as a check (12 atoms, 300 k-points, spin-polarised): 58 s on 16 vCPUs (Intel Xeon).", "r²SCAN+rVV10 single point, 2 runs (12 atoms, 320 k-points, spin-polarised): 56 to 70 s each on 16 vCPUs (AMD EPYC).", "Together these used 92 vCPU-minutes."]}}